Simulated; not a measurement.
{"formula": "Pd3PtSb", "space_group": "C2/m", "property": "relaxed structure and formation energy", "method": {"name": "r²SCAN", "program": "our DFT code", "known_error": "On compounds other than oxides and halides in our tests, it missed measured formation enthalpies by 0.06 eV per atom and volumes by 1.6% on average. Its competing phases and elements may have used any of our builds. Put on one zero, their energies agreed within 0.13 meV per atom in nine of ten, but about one magnetic run in fifty ended in another state."}, "notes": ["The values with spin–orbit coupling rest on a further run, with no atom moved. All the others leave it out. In our tests on six compounds, our DFT code and VASP differed by 0.01 eV per atom on average in the coupling's effect on the formation energy.", "The hull is built from a list of measured and predicted phases of these elements, in the same method. Most of those were relaxed by a learned potential and then loosely by DFT, which in a few left the potential's cell as it was.", "In our tests the cohesive energies of 22 transition metals missed by 0.4 eV per atom on average, and a compound carries its elements' errors in proportion.", "The states at the Fermi level are averaged over about 0.1 eV.", "A label such as Pd1 counts that element's sites, in the structure's order.", "The formation energy is relative to fcc Pd (ferromagnetic in r²SCAN, unlike the real metal; the moments lower that metal by about 10 meV per Pd atom), fcc Pt and rhombohedral Sb.", "Our list of phases has no other structure of this formula, so none was compared."], "structure": {"cell": {"a": 9.288, "b": 4.155, "c": 8.676, "beta": 101.38}, "sites": [["Pd", "4i", 0.1462, 0, 0.0246], ["Pd", "4i", 0.2856, 0, 0.7545], ["Pd", "4i", 0.3428, 0, 0.4525], ["Pt", "4i", 0.0339, 0, 0.3509], ["Sb", "4i", 0.4229, 0, 0.1791]], "relaxed_in": "r²SCAN", "before_relaxation": {"source": "a calculated one from the Alexandria database", "space_group": "C2/m", "cell": {"a": 9.392, "b": 4.249, "c": 8.605, "beta": 102.08}, "sites": [["Pd", "4i", 0.1468, 0, 0.0265], ["Pd", "4i", 0.2821, 0, 0.7527], ["Pd", "4i", 0.3437, 0, 0.4507], ["Pt", "4i", 0.0353, 0, 0.3491], ["Sb", "4i", 0.4269, 0, 0.1757]]}}, "values": {"formation_energy_eV_per_atom": -0.285, "energy_above_hull_meV_per_atom": 56, "cohesive_energy_eV_per_atom": 4.39, "band_gap_eV": 0.0, "states_at_fermi_level_per_eV_per_atom": 0.47, "unenhanced_sommerfeld_coefficient_mJ_per_K2_per_mol_of_atoms": 1.12, "density_g_per_cm3": 12.87, "volume_Å3_per_atom": 16.41, "magnetic_order": "none", "formation_energy_with_spin_orbit_eV_per_atom": -0.27, "band_gap_with_spin_orbit_eV": 0.0, "states_at_fermi_level_with_spin_orbit_per_eV_per_atom": 0.48, "dimensions_of_bonding": 3, "is_polar": false, "nearest_neighbours_Å": {"Pd–Sb": 2.62, "Pt–Sb": 2.64}, "neighbours": {"Pd1": "3 Sb (1 at 2.65 and 2 at 2.72 Å), 6 Pd at 2.66 to 2.92 Å and 1 Pt at 3.20 Å", "Pd2": "3 Sb (1 at 2.65 and 2 at 2.97 Å), 6 Pd at 2.78 to 2.89 Å and 3 Pt at 2.93 Å [distorted cuboctahedron]", "Pd3": "1 Sb at 2.62 Å, 6 Pd at 2.78 to 2.92 Å and 5 Pt (2 at 2.79, 1 at 2.83 and 2 at 2.98 Å) [cuboctahedron]", "Pt": "2 Sb at 2.64 Å, 1 Pt at 2.78 Å and 9 Pd at 2.79 to 3.20 Å", "Sb": "7 Pd at 2.62 to 2.97 Å and 2 Pt at 2.64 Å"}, "shortest_distances_of_other_pairs_Å": {"Sb–Sb": 3.67}, "lowest_mixture_of_other_formulas": [{"formula": "Pd20Sb7", "space_group": "R-3", "share_of_atoms": 0.771, "formation_energy_eV_per_atom": -0.439, "structure_is_from": "the Materials Project"}, {"formula": "PdPt3", "space_group": "Cmmm", "share_of_atoms": 0.114, "formation_energy_eV_per_atom": -0.03, "structure_is_from": "Alexandria"}, {"formula": "Pt", "share_of_atoms": 0.114}], "energy_above_that_mixture_meV_per_atom": 56}, "notes_on_the_results": {"notes": ["DFT reaches this structure both by itself and after a learned potential has taken the relaxation's first steps. No distortion of lower symmetry was looked for, except any that an order of spins or orbitals brings, so the crystal may be unstable against one.", "No lower state came from starting with parallel or opposed spins."]}, "run_times": {"relaxation_and_ground_state": ["The learned potential PET-MAD, first guess at the structure, which DFT may not use (10 atoms): 11 s on 4 vCPUs (AMD EPYC).", "Our DFT code, r²SCAN single point, 4 runs (10 atoms): from 17 s (200 k-points, light settings) to 26 s (72 k-points, spin-polarised) on 4 vCPUs (Intel Xeon), summing to 86 s.", "Our DFT code, r²SCAN single point, 9 runs: from 7 s (10 atoms, 200 k-points, spin-polarised, light settings) to 32 s (20 atoms, 100 k-points, spin-polarised, light settings) on 16 vCPUs, summing to 2.2 min.", "Our DFT code, r²SCAN relaxation, 3 runs (10 atoms): from 9 s (98 k-points, 6 steps) to 27 s (576 k-points, 6 steps) on 16 vCPUs (Intel Xeon), summing to 56 s.", "Our DFT code, r²SCAN single point with band energies (10 atoms, 300 k-points, bands at 368 k-points): 12 s on 16 vCPUs (AMD EPYC).", "Our DFT code, r²SCAN single point with density of states (10 atoms, 144 k-points, 1,152-point k-mesh for the density of states): 6 s on 16 vCPUs (AMD EPYC).", "Our DFT code, r²SCAN+SOC single point with density of states (10 atoms, 144 k-points, 1,152-point k-mesh for the density of states): 63 s on 16 vCPUs (Intel Xeon).", "Together these used 79 vCPU-minutes."]}}